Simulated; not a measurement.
{"series": "Ions by the loss of dmae from MCl2(dmae), in the gas", "what_changes": "the central atom, M", "about": "These values are gathered from the members' own records, and the series may have further members that aren't given here. A pair of members is compared in the methods that have both. The methods disagree on it if two put it in opposite orders, each by more than any stated margin, and it's otherwise too close to tell if one is within that margin. Signs are counted likewise. A percentage is null where the mean size is within the margin. Agreement between methods doesn't show that they're right.", "quantities": [{"quantity": "the threshold at 0 K of dissociative attachment, with the electron on what is lost, in eV", "methods_and_checks": ["A threshold is the least energy that an electron has to bring for the parts at rest, with no barrier or resonance calculated, and a negative one means that the step gives out energy. Single points in PySCF, in a triple-zeta basis with diffuse functions (quadruple zeta for CCSD(T)), on ωB97X-D3(BJ) structures, with a shared spin–orbit shift and, unless the value is vertical, zero-point energy. A member may never have been made. Each ion has the lowest form that any start reached. Other isomers weren't searched for, and may lie lower. Thresholds of attachment aren't checked against measurements."], "members": [{"member": "e⁻ + BCl2(dmae) → BCl2 + dmae⁻", "ωB97M-V": 4.71, "PBE0-D3(BJ)": 4.49, "r²SCAN-D4": 4.24, "B2GP-PLYP-D3(BJ)": 4.59, "CCSD(T)": 4.67}, {"member": "e⁻ + AlCl2(dmae) → AlCl2 + dmae⁻", "ωB97M-V": 4.46, "PBE0-D3(BJ)": 4.23, "r²SCAN-D4": 4.16, "B2GP-PLYP-D3(BJ)": 4.44, "CCSD(T)": 4.47}, {"member": "e⁻ + GaCl2(dmae) → GaCl2 + dmae⁻", "ωB97M-V": 3.03, "PBE0-D3(BJ)": 2.93, "r²SCAN-D4": 2.87, "B2GP-PLYP-D3(BJ)": 3.2}, {"member": "e⁻ + InCl2(dmae) → InCl2 + dmae⁻", "ωB97M-V": 2.29, "PBE0-D3(BJ)": 2.13, "r²SCAN-D4": 2.07, "B2GP-PLYP-D3(BJ)": 2.36}], "agreement": {"margin": 0.05, "all methods": {"on_each_member's_sign": {"agree": 4, "disagree": 0}, "on_each_pair's_order": {"agree": 6, "disagree": 0}}, "PBE0-D3(BJ) against ωB97M-V": {"on_each_member's_sign": {"agree": 4, "disagree": 0}, "on_each_pair's_order": {"agree": 6, "disagree": 0}, "mean_difference": -0.177, "mean_absolute_difference_as_percent_of_the_mean_size": 4.9, "mean_absolute_difference_in_changes_between_members_as_percent_of_their_mean_size": 5.2}, "r²SCAN-D4 against ωB97M-V": {"on_each_member's_sign": {"agree": 4, "disagree": 0}, "on_each_pair's_order": {"agree": 6, "disagree": 0}, "mean_difference": -0.287, "mean_absolute_difference_as_percent_of_the_mean_size": 7.9, "mean_absolute_difference_in_changes_between_members_as_percent_of_their_mean_size": 11.6}, "B2GP-PLYP-D3(BJ) against ωB97M-V": {"on_each_member's_sign": {"agree": 4, "disagree": 0}, "on_each_pair's_order": {"agree": 6, "disagree": 0}, "mean_difference": 0.025, "mean_absolute_difference_as_percent_of_the_mean_size": 2.6, "mean_absolute_difference_in_changes_between_members_as_percent_of_their_mean_size": 11.0}, "CCSD(T) against ωB97M-V": {"on_each_member's_sign": {"agree": 2, "disagree": 0}, "on_each_pair's_order": {"agree": 1, "disagree": 0}, "mean_difference": -0.015, "mean_absolute_difference_as_percent_of_the_mean_size": 0.5, "mean_absolute_difference_in_changes_between_members_as_percent_of_their_mean_size": 20.0}}}, {"quantity": "the threshold at 0 K of dissociative ionisation, in eV", "methods_and_checks": ["A threshold is the least energy that an electron has to bring for the parts at rest, with no barrier or resonance calculated, and a negative one means that the step gives out energy. Single points in PySCF, in a triple-zeta basis with diffuse functions (quadruple zeta for CCSD(T)), on ωB97X-D3(BJ) structures, with a shared spin–orbit shift and, unless the value is vertical, zero-point energy. A member may never have been made. Each ion has the lowest form that any start reached. Other isomers weren't searched for, and may lie lower. The check that follows covers only the members that are marked as within it. On 16 measured thresholds of dissociative ionisation (of halomethanes, three hydrides and three carbonyls), ωB97M-V is off by a mean of 0.25 eV (2.1%), which passes the limit of 3% that was set beforehand, as do its trends."], "members": [{"member": "e⁻ + BCl2(dmae) → BCl2⁺ + dmae + 2 e⁻", "ωB97M-V": 13.65, "PBE0-D3(BJ)": 13.49, "r²SCAN-D4": 13.23, "B2GP-PLYP-D3(BJ)": 13.71, "CCSD(T)": 13.86}, {"member": "e⁻ + AlCl2(dmae) → AlCl2⁺ + dmae + 2 e⁻", "ωB97M-V": 13.93, "PBE0-D3(BJ)": 13.74, "r²SCAN-D4": 13.61, "B2GP-PLYP-D3(BJ)": 14.08, "CCSD(T)": 14.13}, {"member": "e⁻ + GaCl2(dmae) → GaCl2⁺ + dmae + 2 e⁻", "ωB97M-V": 12.89, "PBE0-D3(BJ)": 12.68, "r²SCAN-D4": 12.64, "B2GP-PLYP-D3(BJ)": 13.13}, {"member": "e⁻ + InCl2(dmae) → InCl2⁺ + dmae + 2 e⁻", "ωB97M-V": 12.11, "PBE0-D3(BJ)": 11.84, "r²SCAN-D4": 11.81, "B2GP-PLYP-D3(BJ)": 12.31}], "agreement": {"margin": 0.05, "all methods": {"on_each_member's_sign": {"agree": 4, "disagree": 0}, "on_each_pair's_order": {"agree": 6, "disagree": 0}}, "PBE0-D3(BJ) against ωB97M-V": {"on_each_member's_sign": {"agree": 4, "disagree": 0}, "on_each_pair's_order": {"agree": 6, "disagree": 0}, "mean_difference": -0.208, "mean_absolute_difference_as_percent_of_the_mean_size": 1.6, "mean_absolute_difference_in_changes_between_members_as_percent_of_their_mean_size": 5.6}, "r²SCAN-D4 against ωB97M-V": {"on_each_member's_sign": {"agree": 4, "disagree": 0}, "on_each_pair's_order": {"agree": 6, "disagree": 0}, "mean_difference": -0.322, "mean_absolute_difference_as_percent_of_the_mean_size": 2.5, "mean_absolute_difference_in_changes_between_members_as_percent_of_their_mean_size": 8.5}, "B2GP-PLYP-D3(BJ) against ωB97M-V": {"on_each_member's_sign": {"agree": 4, "disagree": 0}, "on_each_pair's_order": {"agree": 6, "disagree": 0}, "mean_difference": 0.163, "mean_absolute_difference_as_percent_of_the_mean_size": 1.2, "mean_absolute_difference_in_changes_between_members_as_percent_of_their_mean_size": 9.5}, "CCSD(T) against ωB97M-V": {"on_each_member's_sign": {"agree": 2, "disagree": 0}, "on_each_pair's_order": {"agree": 1, "disagree": 0}, "mean_difference": 0.205, "mean_absolute_difference_as_percent_of_the_mean_size": 1.5, "mean_absolute_difference_in_changes_between_members_as_percent_of_their_mean_size": 3.6}}}, {"quantity": "the threshold at 0 K of dissociative attachment, with the electron on what remains, in eV", "methods_and_checks": ["A threshold is the least energy that an electron has to bring for the parts at rest, with no barrier or resonance calculated, and a negative one means that the step gives out energy. Single points in PySCF, in a triple-zeta basis with diffuse functions (quadruple zeta for CCSD(T)), on ωB97X-D3(BJ) structures, with a shared spin–orbit shift and, unless the value is vertical, zero-point energy. A member may never have been made. Each ion has the lowest form that any start reached. Other isomers weren't searched for, and may lie lower. Thresholds of attachment aren't checked against measurements."], "members": [{"member": "e⁻ + BCl2(dmae) → BCl2⁻ + dmae", "ωB97M-V": 5.01, "PBE0-D3(BJ)": 4.89, "r²SCAN-D4": 4.66, "B2GP-PLYP-D3(BJ)": 5.19, "CCSD(T)": 5.08}, {"member": "e⁻ + AlCl2(dmae) → AlCl2⁻ + dmae", "ωB97M-V": 3.77, "PBE0-D3(BJ)": 3.57, "r²SCAN-D4": 3.57, "B2GP-PLYP-D3(BJ)": 4.02, "CCSD(T)": 3.96}, {"member": "e⁻ + GaCl2(dmae) → GaCl2⁻ + dmae", "ωB97M-V": 1.66, "PBE0-D3(BJ)": 1.52, "r²SCAN-D4": 1.43, "B2GP-PLYP-D3(BJ)": 1.99}, {"member": "e⁻ + InCl2(dmae) → InCl2⁻ + dmae", "ωB97M-V": 0.71, "PBE0-D3(BJ)": 0.49, "r²SCAN-D4": 0.37, "B2GP-PLYP-D3(BJ)": 0.83}], "agreement": {"margin": 0.05, "all methods": {"on_each_member's_sign": {"agree": 4, "disagree": 0}, "on_each_pair's_order": {"agree": 6, "disagree": 0}}, "PBE0-D3(BJ) against ωB97M-V": {"on_each_member's_sign": {"agree": 4, "disagree": 0}, "on_each_pair's_order": {"agree": 6, "disagree": 0}, "mean_difference": -0.17, "mean_absolute_difference_as_percent_of_the_mean_size": 6.1, "mean_absolute_difference_in_changes_between_members_as_percent_of_their_mean_size": 2.4}, "r²SCAN-D4 against ωB97M-V": {"on_each_member's_sign": {"agree": 4, "disagree": 0}, "on_each_pair's_order": {"agree": 6, "disagree": 0}, "mean_difference": -0.28, "mean_absolute_difference_as_percent_of_the_mean_size": 10.0, "mean_absolute_difference_in_changes_between_members_as_percent_of_their_mean_size": 3.7}, "B2GP-PLYP-D3(BJ) against ωB97M-V": {"on_each_member's_sign": {"agree": 4, "disagree": 0}, "on_each_pair's_order": {"agree": 6, "disagree": 0}, "mean_difference": 0.22, "mean_absolute_difference_as_percent_of_the_mean_size": 7.9, "mean_absolute_difference_in_changes_between_members_as_percent_of_their_mean_size": 4.7}, "CCSD(T) against ωB97M-V": {"on_each_member's_sign": {"agree": 2, "disagree": 0}, "on_each_pair's_order": {"agree": 1, "disagree": 0}, "mean_difference": 0.13, "mean_absolute_difference_as_percent_of_the_mean_size": 3.0, "mean_absolute_difference_in_changes_between_members_as_percent_of_their_mean_size": 9.7}}}]}